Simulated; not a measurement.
{"formula": "SrSn3O4", "space_group": "P-62c", "property": "band gap", "method": {"name": "HSE06, without phonons or spin–orbit coupling, but for the values that name the coupling", "program": "dft", "known_error": "In our tests on 31 oxides and halides of Zn, Cd, Ga, In, Ge, Sn or Sb, HSE06's gap was nearly always narrower than the measured one, by 0.55 eV on average."}, "notes": ["The change that spin–orbit coupling makes to the gap is from HSE06 made self-consistent with it."], "values": {"band_gap_eV": 2.35, "gap_type": "direct", "valence_top_at": "Γ", "conduction_bottom_at": "Γ", "least_direct_gap_eV": 2.35, "band_gap_with_spin_orbit_eV": 2.34, "least_direct_gap_with_spin_orbit_eV": 2.34}, "structure": {"cell": {"a": 7.501, "c": 5.97}, "sites": [["Sr", "2c", "1/3", "2/3", 0.25], ["Sn", "6h", 0.3423, 0.1632, 0.25], ["O", "2d", "2/3", "1/3", 0.25], ["O", "6g", 0.3898, 0, 0]], "relaxed_in": "r²SCAN", "starting_structure": "a calculated one, made by putting other elements into a structure from the Materials Project or the Crystallography Open Database and relaxing it with the learned potential PET-OMat"}, "ground_state": {"method": "r²SCAN", "program": "dft", "energy_above_hull_meV_per_atom": 72, "band_gap_eV": 2.0, "band_gap_with_spin_orbit_eV": 2.0, "magnetic_order": "none"}, "run_times": {"this_property": ["HSE06 single point, 2 runs (16 atoms): 13 s (36 k-points) and 16 s (3×3×3 k-mesh) on 16 vCPUs.", "HSE06+SOC single point (16 atoms, 3×3×3 k-mesh): 85 s on 16 vCPUs (AMD EPYC).", "Together these used 30 vCPU-minutes."]}}